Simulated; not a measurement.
{"step": "CH3C(C)CHC(C)C* → CH3C(C)CHCC* + C*", "face": "Ru(0001)", "about": "Part of a network of reactions for the thermal atomic layer deposition of Ru on itself. The slab was cut from the crystal at rev-vdW-DF2's lattice (a = 2.711, c = 4.276 Å), and is 6.4 Å thick, with its lowest 50% of atoms held. In rev-vdW-DF2's tests of this slab with Cl, CO and an adatom, a finer k-mesh than the energies' moved an energy of adsorption by up to 0.01 eV (0.5%), a wider cell (where the site was the same) by 0.01 eV (0.6%), and more held layers by 0.07 eV (3.3%), where the percentages are of those energies' mean size.", "method": "Plane-wave PAW DFT in our DFT code. rev-vdW-DF2 made the structures and vibrations, from starts that learned potentials proposed, and r²SCAN+rVV10, optB88-vdW and RPBE are single points on those structures. optB88-vdW is close kin to rev-vdW-DF2, so their agreement shows little, and RPBE has no dispersion, so it binds large fragments too weakly. A star marks what is adsorbed. Each fragment is alone in its cell on a clean face, where a film that grows is crowded and rough. Energies are electronic, with no zero-point energy unless they say so. The slab is Ru64, with its lowest 32 atoms held, in a cell of 1.02 nm² by 25 Å, with a dipole correction. Its k-mesh is 2×2 shifted for structures and 3×3 shifted for energies, which are extrapolated from a Gaussian smearing of 0.2 eV. Each energy had a search for lower electronic states. rev-vdW-DF2's also tested for a magnet, and the other methods have spin only where it found one. Wavenumbers are with the slab held still, so by the reduced mass the stretch of a bond to one of its atoms is too low, by up to about half where that atom is much the lighter. Reactants and products are each at their lowest found, and apart, from runs that aren't among those timed here. Atoms count as bonded within 1.22 times the sum of their covalent radii plus 0.1 Å, and hollows of different stacking aren't told apart.", "search": "The learned potential PET-MAD began 18 scans and 40 guesses with the bonds half made, and refined the lowest, which it also tried at 24 other places. Another learned potential climbed from 32 copies of the lowest tops. DFT tried 2 of the lowest paths, and a lower one may exist. Moves between sites and conformers are taken to be faster than the step. One calculator jumped between all these structures, which is the likely cause of any warning on its trajectory's energy.", "known_errors": ["Against 15 barriers of small molecules on Ru, Rh, Ir and NiAl, derived from measurements (three are those of functionals that match molecular beams, one of them RPBE), the mean absolute error was 0.41 eV (46% of the mean size) in rev-vdW-DF2, 0.50 (55%) in r²SCAN+rVV10, 0.35 (39%) in optB88-vdW and 0.16 (18%) in RPBE. On average rev-vdW-DF2 put the 7 from the gas 0.56 eV (77%) too low, the 5 splittings on the surface 0.29 eV (31%) too low and the 3 recombinations 0.28 eV (22%) too high. In rev-vdW-DF2, 29 differences between them of over 0.2 eV (0.87 on average) were 58% off, and 86% had the right sign. So rev-vdW-DF2 missed our pass mark (0.2 eV and 25%, with differences under 50% off and 85% right in sign). RPBE met it. Trends between faces are barely tested. No measured case had a halogen, a precursor or a large ligand, or was on Mo or a silicide.", "A random 162 steps were searched again on PET-MAD alone, about three times as hard and from another seed. In rev-vdW-DF2 its top was over 0.1 eV lower (about 14% of a typical barrier) in 24, and that much higher in 11. Only 10 of the lower ones were converged saddles that lead to the products, and those were at most 0.5 eV lower.", "As a test of the program alone, VASP made r²SCAN+rVV10 single points on the same structures for 1099 steps of smaller fragments without spin. Its barriers differed from our DFT code's by a mean 0.004 eV (0.6% of their mean size), and by at most 0.03."], "outcome": "The top is a saddle that was converged on DFT's forces, with a negative curvature along its mode. DFT relaxations from its two sides gave the structures before and after it. Those could stop at 0.05 eV/Å, so either may be a shelf and no true minimum.", "top_above_the_reactants_eV": {"rev-vdW-DF2": 0.93, "r²SCAN+rVV10": 0.95, "optB88-vdW": 0.9, "RPBE": 0.97, "range": "0.07 eV, 7% of their mean size (0.05 eV without RPBE)"}, "reaction_energy_eV": {"rev-vdW-DF2": -0.19, "r²SCAN+rVV10": -0.35, "optB88-vdW": -0.23, "RPBE": -0.24, "range": "0.16 eV, 63% of their mean size (0.16 eV without RPBE)", "signs": "agree"}, "rates": {"about": "By transition-state theory, at kT/h over the highest in free energy of the top and the two sides, with no tunnelling, diffusion or count of equivalent paths. Where two fragments meet, a constant is per site, and is to be multiplied by both coverages. The adsorbate's atoms vibrate harmonically on a rigid slab, with imaginary modes and those under 50 cm⁻¹ raised to that, which understates the entropy of what is loosely bound.", "°C": [200, 300, 400], "forward": {"rev-vdW-DF2_zero_point_change_to_the_top_eV": -0.08, "rev-vdW-DF2_prefactor_over_the_top_at_300_°C_per_s": "1.7e+13", "log10_rate_constant_per_s": {"rev-vdW-DF2": [4.0, 5.7, 6.9], "r²SCAN+rVV10": [3.9, 5.6, 6.8], "optB88-vdW": [4.4, 6.0, 7.2], "RPBE": [3.6, 5.4, 6.6], "range": [0.8, 0.6, 0.6], "range_without_RPBE": [0.5, 0.4, 0.4]}}, "backward": {"rev-vdW-DF2_zero_point_change_to_the_top_eV": -0.03, "rev-vdW-DF2_prefactor_over_the_top_at_300_°C_per_s": "3.1e+12", "log10_rate_constant_per_s": {"rev-vdW-DF2": [0.8, 2.8, 4.3], "r²SCAN+rVV10": [-1.0, 1.4, 3.0], "optB88-vdW": [0.8, 2.9, 4.3], "RPBE": [-0.1, 2.1, 3.7], "range": [1.8, 1.5, 1.3], "range_without_RPBE": [1.8, 1.5, 1.3]}}}, "in_rev-vdW-DF2": {"apart": {"CH3C(C)CHC(C)C*": "C to 3 Ru (×3); C to 1 Ru (×2)", "C*": "C to 3 Ru", "CH3C(C)CHCC*": "C to 3 Ru (×3); C to 1 Ru (×2)"}, "along_the_path": {"before": {"eV_against_the_top_on_the_structures_mesh": -0.92, "parting_C1–C2_Å": 1.51, "bonded": "C to 3 Ru (×3); C to 1 Ru (×2)"}, "top": {"eV_against_the_top_on_the_structures_mesh": 0.0, "parting_C1–C2_Å": 2.3, "bonded": "C to 3 Ru (×3); C to 1 Ru (×2)"}, "after": {"eV_against_the_top_on_the_structures_mesh": -0.57, "parting_C1–C2_Å": 3.07, "bonded": "C to 3 Ru (×3); C to 2 Ru; C to 1 Ru"}}, "at_the_top": {"bonds_to_the_slab_Å": {"C1–Ru(s)": [1.92, 1.94, 2.03], "C2–Ru(s)": [2.12], "C3–Ru(s)": [1.98, 2.06, 2.2], "C6–Ru(s)": [2.27], "C7–Ru(s)": [1.98, 2.02, 2.1]}, "own_bonds_Å": {"C2–C3": 1.36, "C2–C4": 1.42, "C4–C6": 1.44, "C6–C7": 1.44, "C6–C8": 1.5}, "bader_charge_e": -1.52, "bader_charges_e": {"C1": -0.57, "C2": -0.16, "C3": -0.4, "C4": -0.03, "C6": -0.05, "C7": -0.48, "C8": 0.03}, "work_function_eV": {"clean": 5.3, "with_it": 4.83}, "d_band_centre_of_the_bonded_atoms_when_clean_eV": -1.46, "largest_move_of_a_slab_atom_Å": 0.15, "wavenumbers_cm-1": "222i 118 172 188 215 265 337 367 403 417 461 471 507 525 529 566 624 800 894 960 1000 1030 1175 1267 1331 1352 1407 1425 1427 2918 2977 3002 3032", "structure_Å": "C1 0.00 0.00 1.15; C2 -0.37 2.09 2.04; C3 -1.53 2.40 1.39; C4 0.78 2.84 2.39; H5 1.61 2.32 2.89; C6 0.84 4.27 2.28; C7 -0.04 4.89 1.32; C8 1.75 5.05 3.19; H9 1.99 6.04 2.76; H10 2.69 4.51 3.38; H11 1.25 5.22 4.16; Ru(s) -1.44 -0.74 0.09; Ru(s) 1.42 -0.72 0.08; Ru(s) 0.01 1.67 0.00; Ru(s) -2.80 1.65 0.07; Ru(s) -1.43 4.03 0.13; Ru(s) 1.42 3.97 0.10; Ru(s) -0.02 6.43 0.08"}}, "run_times": ["a search for a fragment's poses with the learned potential PET-MAD (75 atoms): 485 s on 16 vCPUs (AMD EPYC).", "a search for a step's saddles with the learned potential PET-MAD (75 atoms): 750 s on 16 vCPUs (AMD EPYC).", "rev-vdW-DF2 search for a saddle and its ends in our DFT code, with the learned potential PET-MAD choosing the steps (75 atoms): 423 s on 16 vCPUs (AMD EPYC).", "rev-vdW-DF2 relaxation of a slab in our DFT code (64 atoms): 29 s on 16 vCPUs (AMD EPYC).", "rev-vdW-DF2 single point on a slab in our DFT code, with a search for lower electronic states, 3 runs (64 to 75 atoms): 18 to 330 s each on 16 vCPUs (AMD EPYC).", "r²SCAN+rVV10 single point on a slab in our DFT code, with a search for lower electronic states, 2 runs (64 to 75 atoms): 115 to 132 s each on 16 vCPUs (AMD EPYC).", "optB88-vdW single point on a slab in our DFT code, with a search for lower electronic states, 2 runs (64 to 75 atoms): 35 to 43 s each on 16 vCPUs (AMD EPYC).", "RPBE single point on a slab in our DFT code, with a search for lower electronic states, 2 runs (64 to 75 atoms): 31 to 43 s each on 16 vCPUs (AMD EPYC).", "searches for saddles and their ends with a learned potential, and not DFT (75 atoms): 15 s on one shared H100.", "rev-vdW-DF2 force constants of an adsorbate by finite differences in our DFT code, 2 runs (75 atoms): 427 to 446 s each on 16 vCPUs (AMD EPYC)."]}